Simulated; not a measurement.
{"formula": "LiMn2Cr3O8", "space_group": "R3m", "property": "Bader charges", "method": {"name": "r²SCAN+U (U = 1.7 eV on Mn and 1 eV on Cr), with Bader's analysis of the density", "program": "our DFT code", "known_error": "In our tests on over 100 crystals, our DFT code's and VASP's mean charges of an element differed by 0.01 e in the median, and by about 0.3 e at most, in perchlorates, where our DFT code's match a calculation with all the electrons."}, "notes": ["Sites are numbered by element in the order of the structure's list, and are given only where an element's atoms differ by 0.05 e or more.", "A Bader charge is not an oxidation state: in a salt it's usually smaller, and in an alloy it also counts how the atoms share the space.", "Our own script averages the atoms' charges, and gives any maximum of the density on a bond between two like atoms of a non-metal or metalloid to those atoms.", "The remaining notes are on the crystal's structure and ground state.", "In our tests on oxides, the gap in r²SCAN with a U missed measured ones by 0.5 eV on average, and was about as often too wide as too narrow.", "r²SCAN+U can choose the wrong magnetic order, or give one to a crystal that really has none."], "values": {"mean_charges_e": {"Li": 0.9, "Mn": 1.76, "Cr": 1.85, "O": -1.25}, "charges_of_unlike_sites_e": {"Mn1": 1.53, "Mn2": 1.98, "O1": -1.3, "O2": -1.28, "O3": -1.21, "O4": -1.25}, "mean_basin_volumes_Å3": {"Li": 3.2, "Mn": 9.3, "Cr": 7.7, "O": 12.5}}, "structure": {"cell": {"a": 5.925, "c": 14.341}, "sites": [["Li", "3a", 0, 0, 0], ["Mn", "3a", 0, 0, 0.2558], ["Mn", "3a", 0, 0, 0.6314], ["Cr", "9b", 0.1684, 0.8316, 0.4628], ["O", "3a", 0, 0, 0.3944], ["O", "3a", 0, 0, 0.866], ["O", "9b", 0.1462, 0.8538, 0.7135], ["O", "9b", 0.1877, 0.8123, 0.2116]], "relaxed_in": "r²SCAN+U (U = 1.7 eV on Mn and 1 eV on Cr)", "starting_structure": "a calculated one from the Alexandria database"}, "ground_state": {"method": "r²SCAN+U", "program": "our DFT code", "energy_above_hull_meV_per_atom": 7, "magnetic_order": "ferrimagnetic"}, "run_times": {"this_property": ["Our DFT code, r²SCAN+U single point with Bader charges (14 atoms, 7×7×7 k-mesh, spin-polarised): 3.0 min on 4 vCPUs (Intel Xeon)."]}}